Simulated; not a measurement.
{"formula": "NbAuIn2", "space_group": "P4/mmm", "property": "Bader charges", "method": {"name": "r²SCAN, with Bader's analysis of the density", "program": "our DFT code", "known_error": "In our tests on over 100 crystals, our DFT code's and VASP's mean charges of an element differed by 0.01 e in the median, and by about 0.3 e at most, in perchlorates, where our DFT code's match a calculation with all the electrons."}, "notes": ["A Bader charge is not an oxidation state: in a salt it's usually smaller, and in an alloy it also counts how the atoms share the space.", "Our own script averages the atoms' charges, and gives any maximum of the density on a bond between two like atoms of a non-metal or metalloid to those atoms.", "Electrons between the atoms, as in an electride, count as an atom's unless the density has a maximum there.", "The values leave out spin–orbit coupling."], "values": {"mean_charges_e": {"Nb": 0.8, "Au": -1.07, "In": 0.14}, "mean_basin_volumes_Å3": {"Nb": 17.0, "Au": 22.9, "In": 18.7}}, "structure": {"cell": {"a": 4.367, "c": 4.046}, "sites": [["Nb", "1a", 0, 0, 0], ["Au", "1c", 0.5, 0.5, 0], ["In", "2e", 0, 0.5, 0.5]], "relaxed_in": "r²SCAN", "starting_structure": "a calculated one from the Alexandria database"}, "ground_state": {"method": "r²SCAN", "program": "our DFT code", "energy_above_hull_meV_per_atom": 108, "magnetic_order": "none"}, "run_times": {"this_property": ["Our DFT code, r²SCAN single point with Bader charges (4 atoms, 2,662 k-points): 9 s on 4 vCPUs (AMD EPYC)."]}}